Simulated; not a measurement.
{"formula": "CaVBr4", "space_group": "C2/m", "property": "effective masses", "method": {"name": "r²SCAN+U+rVV10 without spin–orbit coupling or phonons, as the bare bands' conductivity masses, averaged over each edge's carriers at 300 K", "program": "The DFT code and BoltzTraP2 26.3.1"}, "notes": ["The layers lie in the bc plane.", "A carrier's mass is the harmonic mean over directions.", "The distance to the next band is the least at one k-point, among the states within 0.1 eV of the edge.", "The moments are held in their order, which a real crystal may have lost at 300 K. Another order, even of nearly the same energy, can halve or double a heavy mass.", "Values are capped at 50 mₑ. A heavier mass is only rough, and the interpolation's noise can make it far too light.", "These masses can depend strongly on the U, and with the same U two codes differed by a quarter in one of our tests. Real carriers in such a crystal may hop as small polarons, which are left out.", "The remaining notes are on the crystal's structure and ground state.", "In our tests on five chlorides and bromides, the gap in r²SCAN with a U was up to 1.5 eV too narrow.", "r²SCAN+U+rVV10 can choose the wrong magnetic order, or give one to a crystal that really has none."], "caution": "Some of these results are doubtful; see the notes after them.", "structure": {"cell": {"a": 14.314, "b": 3.99, "c": 6.933, "beta": 119.06}, "sites": [["Ca", "2a", 0, 0, 0], ["V", "2d", 0, 0.5, 0.5], ["Br", "4i", 0.1204, 0, 0.4749], ["Br", "4i", 0.3755, 0, 0.0638]], "relaxed_in": "r²SCAN+U+rVV10 (U = 1 eV on V)", "starting_structure": "a calculated one from the Alexandria database"}, "values": {"electron_mass_mₑ": 3.4, "electron_masses_by_direction_mₑ": {"along b": 1.2, "at 11° from c": 33, "at 11° from the normal to the bc plane": 43}, "electron_mass_within_layers_mₑ": 2.4, "electron_density_of_states_mass_mₑ": 9.8, "effective_density_of_conduction_states_at_300_K_per_cm3": 7.6e+20, "distance_to_the_next_conduction_band_of_its_spin_eV": 0.03, "hole_mass_mₑ": 6.3, "hole_masses_by_direction_mₑ": {"along b": 3.5, "at 30° from the normal to the ab plane": 5.6, "at 11° from [10−1]": "over 50"}, "hole_mass_within_layers_mₑ": 5.9, "hole_density_of_states_mass_mₑ": 5.2, "effective_density_of_valence_states_at_300_K_per_cm3": 2.9e+20, "distance_to_the_next_valence_band_of_its_spin_eV": 0.16}, "ground_state": {"method": "r²SCAN+U+rVV10", "program": "dft", "energy_above_hull_meV_per_atom": 23, "magnetic_order": "antiferromagnetic", "kind_of_order_is_decided_in_this_method": false}, "notes_on_the_results": {"notes": ["Holes: 3.51 mₑ along b, 5.58 at 30° from the normal to the ab plane and 110 at 11° from [10−1], with a harmonic mean of 6.35. Within the layers the mass runs from 3.51 mₑ along b to 18.9 along c, with a harmonic mean of 5.92. Their density-of-states mass, with all bands and valleys, is 5.16 mₑ. At the edge's own wavevector, the next band of its spin lies 0.25 eV lower. Among the states within 0.1 eV of the edge, that vertical distance falls to about 0.16 eV.", "The magnetic cell is twice as large as the crystal's primitive cell. That folds the bands, so the next band can be the same one, brought from another wavevector.", "The remaining notes are on the crystal's structure and ground state.", "The magnetic order is undecided, since the lowest states are too close to rank with confidence.", "The gap depends on the order: in r²SCAN+U+rVV10 and on the same k-points, another state, with a net moment of 3.0 μB per formula unit, has a gap that is 0.19 eV narrower."], "on_the_method": {"known_error": "We have no test on magnets or on bands as narrow as its electrons' and holes', whose masses depend strongly on the functional and the U, and whose real carriers often hop as small polarons."}}, "run_times": {"this_property": ["r²SCAN+U+rVV10 single point with band energies, 6 runs (12 atoms, 135 k-points, spin-polarised): from 11 s (bands at 1 k-point) to 68 s (bands at 320 k-points) on 16 vCPUs (Intel Xeon), summing to 3.9 min.", "BoltzTraP2, band interpolation and Boltzmann transport (12 atoms, 12 bands, 405 irreducible k-points): 6 s on 4 vCPUs (AMD EPYC).", "Together these used 63 vCPU-minutes."]}}